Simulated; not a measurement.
{"formula": "TaCo2Zn", "space_group": "Fm-3m", "property": "plasma frequency and Fermi velocity", "method": {"name": "r²SCAN", "program": "The DFT code and BoltzTraP2 26.3.1", "known_error": "In our tests on 28 metals, its plasma frequencies missed the measured ones by 13% in the median and were mostly too high, most of all in the magnets Fe and FeSn, at 1.7 and 2.6 times the measured."}, "notes": ["BoltzTraP2 interpolated the bands from 468 irreducible k-points. The sums over the Fermi surface are at 300 K, without spin–orbit coupling, averaged over magnetic domains. The plasma frequency is Drude's, unscreened. All electrons are taken to have one mean free path λ, which isn't calculated. Correlations that make electrons heavier are left out.", "These are the figures of the magnetic order that is given, and can change much with that order.", "The remaining notes are on the crystal's structure and ground state.", "r²SCAN can give a metal moments that are too large, or that the real one lacks, and can choose the wrong order."], "caution": "The crystal's structure or ground state is in some doubt; see the notes after the results.", "values": {"plasma_frequency_eV": 3.76, "rms_fermi_velocity_1e5_m_per_s": 5.11, "resistivity_times_mean_free_path_1e-16_ohm_m2": 18.3}, "structure": {"cell": {"a": 5.904}, "sites": [["Ta", "4a", 0, 0, 0], ["Co", "8c", 0.25, 0.25, 0.25], ["Zn", "4b", 0.5, 0.5, 0.5]], "relaxed_in": "r²SCAN", "starting_structure": "a calculated one from the Materials Project"}, "ground_state": {"method": "r²SCAN", "program": "dft", "energy_above_hull_meV_per_atom": 0, "magnetic_order": "antiferromagnetic"}, "notes_on_the_results": {"notes": ["On their own k-mesh, these sums have 0.27 states per eV and atom at the Fermi level.", "The remaining notes are on the crystal's structure and ground state.", "In its magnetic order, a distortion strains the crystal by up to 2.5%, which is averaged out in the structure that is given."]}, "run_times": {"this_property": ["r²SCAN single point with band energies, 5 runs (8 atoms, 864 k-points, spin-polarised): from 13 s (bands at 84 k-points) to 22 s (bands at 468 k-points) on 16 vCPUs (AMD EPYC), summing to 88 s.", "BoltzTraP2, band interpolation and Boltzmann transport, 3 runs (8 atoms, 8 bands): from 4 s (189 irreducible k-points) to 6 s (468 irreducible k-points) on 4 vCPUs (AMD EPYC), summing to 16 s.", "Together these used 25 vCPU-minutes."]}}